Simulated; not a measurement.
{"formula": "CoSnBr6", "space_group": "C2/c", "property": "refractive index and optical absorption", "method": {"name": "r²SCAN+U+rVV10 by independent particles, moved to HSE06's gap, without excitons, local fields, phonons or spin–orbit coupling", "program": "dft", "known_error": "We have no test on magnets, and in our tests on 54 other crystals with direct gaps over 1.2 eV, it missed the refractive index measured below the gap by 3% on average."}, "notes": ["In a magnet one shift for all transitions is crude, and those within an ion's own shell, which colour many such crystals, are missing. Local fields would lower the index and the absorption most for light polarised perpendicular to its layers. In our tests on four layered semiconductors, that index less the one within the layers was 0.2 to 0.6 too high, so a large birefringence may be half the real one, and a small one many times too small or of the wrong sign.", "Spin–orbit coupling, which is left out, narrows the band gap by an estimated 0.10 eV, and may move the onsets by as much.", "The onsets share the error of HSE06's gap. In our tests on 44 magnetic insulators of 3d metals, HSE06 missed the measured gap, mostly an edge of absorption, by 0.7 eV on average, and was usually too wide.", "The remaining notes are on the crystal's structure and ground state.", "The crystal's structure is within 0.1 Å of space group P-31c.", "In our tests on five chlorides and bromides, the gap in r²SCAN with a U was up to 1.5 eV too narrow.", "r²SCAN+U+rVV10 can choose the wrong magnetic order, or give one to a crystal that really has none.", "With a U, an order of the d orbitals can distort a crystal far more than it really does."], "structure": {"cell": {"a": 6.527, "b": 11.377, "c": 12.416, "beta": 90.37}, "sites": [["Co", "4e", 0, 0.0005, 0.25], ["Sn", "4e", 0, 0.3334, 0.25], ["Br", "8f", 0.149, 0.1656, 0.3723], ["Br", "8f", 0.1721, 0.1582, 0.8709], ["Br", "8f", 0.177, 0.4934, 0.3713]], "relaxed_in": "r²SCAN+U+rVV10 (U = 2.3 eV on Co)", "starting_structure": "a calculated one, made by putting other elements into a structure from the Materials Project or the Crystallography Open Database and relaxing it with the learned potential PET-OMat"}, "values": {"refractive_index_at_long_wavelengths": 2.08, "electronic_permittivity": 4.33, "refractive_index_at_589_nm": 2.18, "refractive_index_at_589_nm_by_polarisation": {"along c": 2.16, "along b": 2.19, "along a": 2.2}, "birefringence_at_long_wavelengths": 0.033, "birefringence_at_589_nm": 0.038, "abbe_number": 12, "onset_of_direct_absorption_at_1_per_μm_eV": 3.02, "onset_above_band_gap_eV": 0.14, "onset_of_direct_absorption_at_10_per_μm_eV": 3.26, "direct_absorption_at_589_nm_per_μm": 0, "efficiency_of_an_ideal_solar_cell_0.5_μm_thick_by_direct_absorption_percent": 4.4}, "ground_state": {"method": "r²SCAN+U+rVV10", "program": "dft", "energy_above_hull_meV_per_atom": 0, "magnetic_order": "antiferromagnetic"}, "notes_on_the_results": {"notes": ["Every transition is moved up by 0.69 eV, which makes the least direct gap 2.91 eV, as in HSE06. The band gap in HSE06 is 2.88 eV, and without phonons nothing is absorbed between the two.", "The transition across r²SCAN+U+rVV10's least direct gap, at Γ, is weak: its Kane energy 2|p|²/m is 0.02 eV, as a mean over polarisations. That is summed over the 2 transitions within about 0.03 eV of the lowest. The first transition at that point whose mean Kane energy is 1 eV or more lies 0.28 eV higher.", "Some polarisation reaches 1 per μm at 2.99 eV, and at 3.09 eV all of them do, a spread of 0.10 eV. The first polarisation lies at 16° from a and the last along b, 90° apart.", "Up to 10 eV, the mean ε₂, smoothed by 0.1 eV, has peaks of 2.3 at 3.6 eV, 2.3 at 4.6 eV and 6.9 at 7.9 eV.", "Sunlight (AM1.5G) offers 2.6 mA/cm² above the band gap of 2.88 eV, of which a film 500 nm thick on a mirror, with no reflection at its front, absorbs 1.9. With only the radiative loss of a perfect absorber with that gap, a film's efficiency would be 4.4%.", "The remaining notes are on the crystal's structure and ground state.", "The crystal's relaxation began in space group P-31c with 16 atoms in the primitive cell, and didn't keep that symmetry."]}, "run_times": {"this_property": ["HSE06 single point with band energies (16 atoms, 24 k-points, bands at 4 k-points, spin-polarised): 3.1 min on 16 vCPUs (Intel Xeon).", "r²SCAN+U+rVV10 single point with independent-particle optics (16 atoms, 108 k-points, 165 bands, k·p interpolation between the k-points, spin-polarised): 3.2 min on 16 vCPUs (Intel Xeon).", "r²SCAN+U+rVV10 single point with independent-particle optics (16 atoms, 108 k-points, 1 k-point for the optics, 40 empty bands, spin-polarised): 3.5 min on 16 vCPUs (Intel Xeon).", "Together these used 2.6 vCPU-hours."]}}